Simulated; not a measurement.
{"formula": "Sb2S3", "space_group": "Pnma", "property": "relaxed structure and ground state", "method": {"name": "rVV10", "program": "VASP 6.6.1", "in_general": "The crystal is relaxed with density functional theory in VASP, a plane-wave PAW code, using rVV10, a nonlocal van der Waals functional, with spin. DFT starts from a learned potential's guess (PET-MAD or PET-OMat) where that lies near the starting structure, and from the starting structure too where the guess goes far. A few collinear magnetic orders are tried wherever a moment survives, and the relaxation keeps the starting symmetry unless such an order lowers it. All this is at 0 K, for perfectly ordered crystals, without zero-point energy, spin–orbit coupling or a Hubbard U. VASP gives the energies, forces and stresses, and our own optimiser moves the atoms and the cell, with the stress corrected for the finite cutoff."}, "values": {"volume_Å3_per_atom": 25.48, "density_g_per_cm3": 4.43, "formation_energy_eV_per_atom": -0.313, "band_gap_eV": 1.2, "least_direct_gap_eV": 1.24, "magnetic_order": "none"}, "structure": {"cell": {"a": 11.5, "b": 3.928, "c": 11.28}, "sites": [["Sb", "4c", 0.0266, 0.25, 0.1729], ["Sb", "4c", 0.3498, 0.25, 0.9638], ["S", "4c", 0.0506, 0.25, 0.6254], ["S", "4c", 0.2093, 0.25, 0.308], ["S", "4c", 0.3758, 0.25, 0.5592]], "relaxed_in": "rVV10", "starting_structure": "a measured one from the Crystallography Open Database", "before_relaxation": {"space_group": "Pnma", "cell": {"a": 11.314, "b": 3.837, "c": 11.234}, "sites": [["Sb", "4c", 0.0294, 0.25, 0.174], ["Sb", "4c", 0.3506, 0.25, 0.964], ["S", "4c", 0.0498, 0.25, 0.623], ["S", "4c", 0.2078, 0.25, 0.3081], ["S", "4c", 0.3751, 0.25, 0.5612]]}}, "measured": ["Measured at 293 K: a = 11.314 Å, b = 3.837 Å and c = 11.234 Å (Kyono et al., Physics and Chemistry of Minerals, 2002; COD 9007051). The relaxed volume is 4.5% larger. In the measured cell, the relaxed fractional coordinates put every atom within 0.04 Å of its measured place."], "notes_on_the_results": {"notes": ["Relaxed Sb₂S₃: space group Pnma, 20 atoms in the primitive cell, 25.48 Å³ per atom, 4.43 g/cm³", "Neighbours: Sb1 has 6 S (3 at 2.60, 2 at 3.13 and 1 at 3.14 Å) [SbS₃ trigonal pyramid; 1 more S at 3.66 Å]. Sb2 has 5 S (1 at 2.52, 2 at 2.72 and 2 at 2.91 Å) [2 more S at 3.43 Å]. S1 has 5 Sb (1 at 2.52, 2 at 2.91 and 2 at 3.13 Å). S2 has 3 Sb (1 at 2.60 and 2 at 2.72 Å). S3 has 3 Sb (2 at 2.60 and 1 at 3.14 Å, the nearest two 98° apart). The shortest Sb–Sb distance is 3.93 Å.", "The strongest bonds, judged by their lengths, form chains, and the shortest contact between those is Sb–S at 3.14 Å.", "Formation energy: −0.313 eV per atom, from rhombohedral Sb (space group R-3m) and orthorhombic S₈ (space group Fddd).", "Magnetism: no moments survive from a start with parallel spins.", "Band gap (rVV10): 1.20 eV, indirect, from a point near k = (0.4, 0, 0.14) to a point near k = (0, 0, 0.29). At their nearest, the two edges' k-points lie 0.23 Å⁻¹ apart. The least direct gap is 1.24 eV, at a point near k = (0, 0, 0.2). Here k is in the reciprocal axes of the conventional cell."]}, "run_times": {"this_calculation": ["VASP, rVV10 single point (20 atoms, 12 k-points, spin-polarised, light settings): 2.3 min on 32 vCPUs (AMD EPYC).", "The learned potential PET-OMat, finite-difference Hessian to precondition DFT's relaxation, 2 runs (20 atoms): 9 to 10 s each on 4 vCPUs (AMD EPYC).", "VASP, rVV10 relaxation, 2 runs (20 atoms): 6.3 min (40 k-points, 3 steps) and 8.0 min (12 k-points, 8 steps) on 32 vCPUs (AMD EPYC).", "VASP, rVV10 single point with band energies (20 atoms, 20 k-points, bands at 143 k-points): 9.9 min on 32 vCPUs (AMD EPYC).", "Together these used 14 vCPU-hours."]}}